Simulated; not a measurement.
{"material": "rock-salt MgO with 4 Be for Mg in 16 formula units, with its cations in a quasi-random order, as a (111) film clamped to the lattice of VN", "wanted": "its permittivity, soft modes and gap, as a capacitor's dielectric", "series": ["rock-salt MgO with n times 1 Be for Mg, with its cations in a quasi-random order, as a (111) film clamped to the lattice of VN: the share changes", "rock-salt MgO with 4 Be for Mg in 16 formula units, with its cations in a quasi-random order, as a (hkl) film clamped to the lattice of VN: the film's plane changes", "rock-salt MgO with 4 Be for Mg in 16 formula units, with its cations in a quasi-random order, as a (111) film clamped to the lattice of an electrode: the electrode changes"], "method": "Plane-wave PAW DFT in VASP 6.6.1 (a patched build, r10), at 0 K and without spin, in a neutral periodic cell, Mg₁₂Be₄O₁₆. It has a cutoff of 600 eV, mostly the GW potentials, a correction for Pulay stress, and 16 k-points, moved a quarter of a step off Γ. Its cations' order is the one in that cell whose pair correlations are nearest to a random alloy's. The learned potential PET-MAD searched for distortions from 33 shaken starts, and PBEsol relaxed its lowest 3 minima and went on from the lowest. As each Be can leave its site in many ways, the stress-free cell at first had three searches, of which a later one replaced the first only if PBEsol put it 3 meV per formula unit lower. As the cell repeats, its added Be atoms form endless rows of sites under 4 Å apart. Each functional relaxed the atoms and the lattice itself, and went on downhill wherever a vibration at Γ was unstable, alone or with a strain, whose stiffness was taken from the learned potential. So only distortions with this cell's period were tried. PBEsol then relaxed the cell again from the lowest minimum of at least eight more searches, each four times as long as the first and from another seed. None ended in another form of this phase that was clearly lower. Lower forms may remain. The film is a bulk cell with no surfaces, which can stretch and shear out of its plane. Its strain is counted from the stress-free cell's lattice in the same functional, with the shear that its dopants' order gives it, and is positive in tension. The electrode gives only its lattice, which is relaxed in that functional without spin. The misfit is between the two crystals' lattices, each averaged to its ideal phase's symmetry. Force constants are by central differences: along all 93 directions in PBEsol, and along the soft and polar ones (14 in r²SCAN+rVV10 and 12 in the LDA) in the others, with PBEsol's between the rest. Optical permittivities and Born charges are by perturbation theory, which VASP doesn't have for meta-GGAs. So each permittivity that is labelled r²SCAN+rVV10 has that functional's structure and forces, but PBEsol's optical part and Born charges on that structure. For fields of 1 MV/cm, the atoms are relaxed at fixed strain under the field's forces on their zero-field Born charges, with the symmetry that the field leaves. Gaps are on a finer mesh through Γ. A hybrid's is for the r²SCAN+rVV10 structure, as PBEsol's gap there plus the hybrid's change from it on a coarse mesh. The dielectric-dependent hybrid is PBE0 with its share of exact exchange set to 1 over PBEsol's mean optical permittivity there.", "definitions": "Permittivities are relative and at fixed strain, for one domain with classical ions at 0 K, and have no part from moving walls, hopping defects or carriers. a, b and c are the conventional axes of the ideal rock-salt structure, as this cell deforms them. Where it shears them, values along a, b and c are along the three perpendicular directions that lie nearest to them. A mean is a third of the trace. A numerical range is for every force constant being 0.1 eV/Å² stiffer or softer, and a permittivity is given as over a value where a direction that carries a dipole is too flat to resolve. The permittivity between two fields is the change in electric displacement over the change in field, each applied to the relaxed cell. An axis's soft mode is the lowest transverse vibration that gives at least a tenth of the ions' permittivity along it, or else the one that gives most. Where several give about a tenth, a slight change in the forces can change which that is. Even with no strain, a film's plane can split equal vibrations, and so their share. A negative frequency is an imaginary one. A polar distortion is one that allows a polarisation which the ions on their ideal sites wouldn't, and may be only a dopant's off-centring. Shifts are from the nearest ideal sites, less the anions' mean shift. Their polarisation has no part from the electrons, and includes that of the atoms that move around a dopant or vacancy, which isn't ferroelectricity. Space groups hold within 0.012 Å, and coordinations are Hoppe's effective ones. A cell's framework is the bonds of the cations on Mg's sites, up to 1.3 times each one's mean length. The cell counts as its phase while it keeps most of the ideal framework's bonds, gains few others, and keeps roughly its shape, so it may be tilted, distorted, or rebuilt around a dopant.", "known_errors": ["Against measurements, where the first method is judged by marks that were set beforehand. In these checks alone, a cell with any polar distortion counts as having a 1/ε of 0, since none of the measured crystals is ferroelectric.", "1/ε of rock-salt oxides at room temperature, in r²SCAN+rVV10, PBEsol and the LDA: 4 values are off by a mean 20%, 32% and 29%, or with signs −18%, −32% and −27% (mark 20%). That passes.", "1/ε between undoped oxides or their axes, in r²SCAN+rVV10, PBEsol and the LDA: 20 changes are off by 23%, 24% and 26% of their mean size (mark 50%); the sign is right in 20, 20 and 20 of 20 (mark 80%). That passes. Scored again afterwards, with each polar cell's own permittivity: 20 changes are off by 24%, 26% and 26% of their mean size; the sign is right in 20, 19 and 20 of 20.", "1/ε with doping or alloying, in rutile, perovskites and MgO, where Al in rutile has only a sign, in r²SCAN+rVV10, PBEsol and the LDA: 7 changes are off by 132%, 122% and 136% of their mean size (mark 50%); the sign is right in 8, 5 and 7 of 10 (mark 80%). That misses. Scored again afterwards, with each polar cell's own permittivity: 7 changes are off by 62%, 72% and 63% of their mean size; the sign is right in 8, 6 and 7 of 10.", "Anatase's soft mode under strain, with no measurement on strained rutile, in r²SCAN+rVV10, PBEsol and the LDA: 3 changes are off by 113%, 121% and 62% of their mean size (mark 50%); the sign is right in 3, 3 and 3 of 3 (mark 100%). That misses.", "The permittivity in a field has no check against measurements for such oxides.", "Undoped oxides' soft modes at room temperature, in r²SCAN+rVV10, PBEsol and the LDA: 11 values are off by a mean 17%, 27% and 15%, or with signs −14%, −27% and −9% (mark 15%). That misses.", "Lattice constants from rutile to RuO₂, IrO₂ and SnO₂, in r²SCAN+rVV10, PBEsol and the LDA: 6 changes are off by 10%, 17% and 16% of their mean size (mark 20%); the sign is right in 6, 6 and 6 of 6 (mark 100%). That passes.", "Undoped oxides' lattice constants at room temperature, in r²SCAN+rVV10, PBEsol and the LDA: 12 values are off by a mean 0.2%, 0.3% and 1.2%, or with signs −0.2%, −0.3% and −1.2% (mark 0.5%). That passes.", "Undoped oxides' optical permittivity, which for the first method is PBEsol's on its structure, in r²SCAN+rVV10, PBEsol and the LDA: 7 values are off by a mean 15%, 16% and 15%, or with signs 15%, 16% and 15% (mark 10%). That misses.", "Undoped oxides' gaps, mostly optical ones, in HSE06, the dielectric-dependent hybrid, r²SCAN+rVV10, PBEsol and the LDA: 18 values are off by a mean 8%, 6%, 29%, 42% and 40%, or with signs −2.6%, 3.0%, −29%, −42% and −40% (mark 10%); 11 changes are off by 38%, 20%, 38%, 48% and 43% of their mean size (mark 50%); the sign is right in 10, 11, 10, 9 and 10 of 11 (mark 80%). That passes.", "Measured films of about Mg₁₃Be₃O₁₆ have a permittivity of 18 (Lee and others), nearly twice MgO's, which this method misses: r²SCAN+rVV10 gives about 9.6, against MgO's 9.5.", "A finer k-mesh moved a soft mode's force constant by up to 0.1 eV/Å² in rutile, anatase and SrTiO₃, which is about 3% of a permittivity of 100, and 30% of one of 1,000. Equivalent axes can differ by as much. Four cases were repeated whole on finer meshes, which moved their gaps by under 1%.", "In the first 63 repeats in Quantum ESPRESSO, with other potentials, PBEsol's 1/ε differed by a median 3%. Soft crystals differed more: KTaO₃'s permittivity was about 330 here and 2,500 there, and BaO's 109 and 75.", "A doped cell is one arrangement, and not an average over them. So the arrangement, and the cell's shape, can decide the sign of a change, and of a trend with the share.", "The learned potential slightly favours polar forms. Of the first 135 cells that were searched again from another seed, two ended lower, by 1 and 4 meV per formula unit. "], "doubts": ["Some of these results are doubtful; see the notes after them."], "static_permittivity_normal_to_the_film": {"r²SCAN+rVV10": 10.0, "PBEsol": 10.7, "LDA": 10.4}, "static_permittivity_along_a_b_c": {"r²SCAN+rVV10": [8.96, 9.48, 10.2], "PBEsol": [9.53, 10.3, 10.6], "LDA": [9.43, 10.0, 10.1]}, "mean_static_permittivity": {"r²SCAN+rVV10": 9.55, "PBEsol": 10.1, "LDA": 9.84}, "principal_static_permittivities": {"r²SCAN+rVV10": [8.46, 9.98, 10.2], "PBEsol": [8.85, 10.5, 11.1], "LDA": [8.67, 10.1, 10.8]}, "optical_permittivity_along_a_b_c": {"PBEsol on the r²SCAN+rVV10 structure": [3.16, 3.17, 3.18], "PBEsol": [3.18, 3.19, 3.19], "LDA": [3.13, 3.14, 3.14]}, "normal to the film": {"static_permittivity's_numerical_range": {"r²SCAN+rVV10": [9.93, 10.1], "PBEsol": [10.6, 10.8], "LDA": [10.3, 10.5]}, "permittivity_between_fields_of_±1_MV_per_cm": {"r²SCAN+rVV10": 10.0, "PBEsol": 10.7, "LDA": 10.4}, "polarisation_gained_in_each_field_uC_per_cm2": {"r²SCAN+rVV10": [0.8, 0.8], "PBEsol": [0.85, 0.86], "LDA": [0.83, 0.83]}, "energy_stored_in_each_field_J_per_cm3": {"r²SCAN+rVV10": [0.4, 0.4], "PBEsol": [0.42, 0.43], "LDA": [0.42, 0.41]}}, "soft_mode_along_a_b_c_per_cm": {"r²SCAN+rVV10": [419, 487, 432], "PBEsol": [409, 409, 420], "LDA": [420, 420, 432]}, "its_share_of_the_ions'_permittivity": {"r²SCAN+rVV10": [0.1, 0.09, 0.1], "PBEsol": [0.13, 0.07, 0.13], "LDA": [0.12, 0.07, 0.12]}, "the_cell's_lowest_and_highest_optical_vibration_per_cm": {"PBEsol": [143, 998]}, "gap_eV": {"r²SCAN+rVV10": 5.5, "PBEsol": 4.6, "LDA": 4.92, "HSE06": 6.48, "dielectric-dependent hybrid": 7.9}, "dielectric-dependent_hybrid's_share_of_exact_exchange": 0.315, "space_group": {"r²SCAN+rVV10": "P1, whose arrangement is itself polar", "PBEsol": "P1, whose arrangement is itself polar", "LDA": "P1, whose arrangement is itself polar"}, "a_b_c_A": {"r²SCAN+rVV10": [4.118, 4.093, 4.193], "PBEsol": [4.109, 4.092, 4.189], "LDA": [4.07, 4.057, 4.144]}, "angles_deg": {"r²SCAN+rVV10": [90.2, 89.9, 88.0], "PBEsol": [89.7, 89.4, 87.6], "LDA": [89.9, 89.6, 87.9]}, "volume_per_formula_unit_A3": {"r²SCAN+rVV10": 17.66, "PBEsol": 17.59, "LDA": 17.09}, "mean_polar_shift_of_Mg_along_a_b_c_A": {"r²SCAN+rVV10": [0.042, 0.031, 0.018], "PBEsol": [0.04, 0.028, 0.015], "LDA": [0.038, 0.028, 0.016]}, "polarisation_of_the_ions'_shifts_by_formal_charges_uC_per_cm2": {"r²SCAN+rVV10": 37.8, "PBEsol": 35.4, "LDA": 35.3}, "as_a_film": {"normal_along_a_b_c": [0.58, 0.58, 0.58], "electrode's_a_A": {"r²SCAN+rVV10": [4.095], "PBEsol": [4.074], "LDA": [4.045]}, "strain_of_a_that_sets_the_plane_percent": {"r²SCAN+rVV10": [-1.46], "PBEsol": [-2.41], "LDA": [-1.9]}, "mean_stress_in_the_plane_GPa": {"r²SCAN+rVV10": -3.3, "PBEsol": -6.6, "LDA": -5.2}, "energy_over_the_stress-free_cell_meV_per_formula_unit": {"r²SCAN+rVV10": 9.6, "PBEsol": 18.6, "LDA": 12.1}}, "what_explains_them_in_r²SCAN+rVV10": {"by_element": {"Be": {"mean_bond_A": 1.599, "shortest_bond_A": 1.519, "coordination": 3.0, "largest_shift_A": 0.99, "mean_PBEsol_born_charge_along_a_b_c_e": [1.9, 1.9, 1.82]}, "Mg": {"mean_bond_A": 2.068, "shortest_bond_A": 1.964, "coordination": 5.8, "largest_shift_A": 0.17, "mean_PBEsol_born_charge_along_a_b_c_e": [1.96, 1.97, 1.98]}, "O": {"largest_shift_A": 0.37, "mean_PBEsol_born_charge_along_a_b_c_e": [-1.95, -1.95, -1.94]}}, "framework's_bonds": {"ideal": 96, "lost": 12, "new": 0}, "valence_edge": {"over_the_mean_potential_at_the_oxygen_cores_eV": 121.64, "elements'_shares": {"O": 0.97}}, "conduction_edge": {"over_the_mean_potential_at_the_oxygen_cores_eV": 127.14, "elements'_shares": {"O": 0.5, "Mg": 0.31, "Be": 0.19}}}, "changes": {"from": "rock-salt MgO with 4 Be for Mg in 16 formula units, with its cations in a quasi-random order, as a (111) film at 0% biaxial strain", "1000 over the static permittivity normal to the film": {"r²SCAN+rVV10": -10.5, "PBEsol": -10.8, "LDA": -13.1, "methods_agree_on_the_sign": "yes"}, "1000 over the mean static permittivity": {"r²SCAN+rVV10": 0.6, "PBEsol": 0.7, "LDA": -0.4, "methods_agree_on_the_sign": "too close to tell"}, "the permittivity between fields of ±1 MV/cm normal to the film": {"r²SCAN+rVV10": 0.94, "PBEsol": 1.12, "LDA": 1.26, "methods_agree_on_the_sign": "yes"}, "the gap, in eV": {"r²SCAN+rVV10": -0.01, "PBEsol": 0.1, "LDA": 0.07, "HSE06": -0.01, "dielectric-dependent hybrid": 0.0, "methods_agree_on_the_sign": "too close to tell"}}, "r²SCAN+rVV10_structure": {"cell_A": [[4.177, 4.115, 4.245], [4.218, 4.198, -4.141], [-4.016, 4.071, -4.198]], "fractional_positions": {"Be": "0.3351 0.9821 0.7521; 0.9742 0.1090 0.9913; 0.0110 0.8659 0.7624; 0.8352 0.5254 0.7495", "Mg": "0.9933 0.2390 0.2659; 0.2558 0.2469 0.9958; 0.0043 0.4860 0.5076; 0.5130 0.2459 0.7500; 0.2300 0.5103 0.2285; 0.2454 0.7362 0.5004; 0.5071 0.9867 0.4988; 0.7589 0.9752 0.2670; 0.7326 0.2641 0.4957; 0.4785 0.7435 0.2380; 0.4942 0.4974 0.9881; 0.7603 0.7395 0.0022", "O": "0.9932 0.9907 0.5201; 0.9618 0.2821 0.7630; 0.9849 0.4889 0.9963; 0.4846 0.9883 0.9821; 0.2204 0.0042 0.2262; 0.4763 0.4973 0.4805; 0.9925 0.7293 0.2621; 0.2663 0.4737 0.7521; 0.2544 0.2158 0.5217; 0.4964 0.2368 0.2495; 0.7705 0.9891 0.7515; 0.4823 0.7688 0.7451; 0.2431 0.7416 0.9842; 0.7463 0.4902 0.2507; 0.7642 0.2182 0.0194; 0.7341 0.7321 0.5022"}}, "notes_on_the_results": {"doubts": ["The dopants have one of several orientations to the film, the same at every strain. In the stress-free cell, PBEsol's permittivity is 9.59 normal to this plane, and 9.59 to 11.9 over the planes that are equivalent without dopants or distortions.", "Since the film keeps the shear of its dopants' order, lengths in its plane differ by up to 2.3% in r²SCAN+rVV10 from those of an unsheared film on that electrode, whose permittivity could differ by tens of percent."]}, "run_times": ["a search with the learned potential PET-MAD, 12 runs (8 to 32 atoms): 43 to 293 s each on 16 vCPUs (AMD EPYC, Intel Xeon).", "a search with the learned potential PET-MAD, 9 runs (32 atoms): 151 to 281 s each on 32 vCPUs (AMD EPYC, Intel Xeon).", "PBEsol relaxation in VASP, 17 runs (32 atoms): 63 to 305 s each on 32 vCPUs (AMD EPYC, Intel Xeon).", "PBEsol forces on displaced atoms in VASP, 28 runs (32 atoms): 279 to 779 s each on 32 vCPUs (AMD EPYC, Intel Xeon).", "r²SCAN+rVV10 relaxation in VASP, 2 runs (32 atoms): 549 to 562 s each on 32 vCPUs (AMD EPYC).", "PBEsol permittivity and Born charges by perturbation theory in VASP, 4 runs (32 atoms): 273 to 358 s each on 32 vCPUs (AMD EPYC).", "r²SCAN+rVV10 forces on displaced atoms in VASP, 16 runs (32 atoms): 244 to 558 s each on 32 vCPUs (AMD EPYC, Intel Xeon).", "r²SCAN+rVV10 relaxation under constant forces in VASP, 4 runs (32 atoms): 285 to 503 s each on 32 vCPUs (AMD EPYC).", "PBEsol relaxation under constant forces in VASP, 4 runs (32 atoms): 72 to 648 s each on 32 vCPUs (AMD EPYC, Intel Xeon).", "LDA relaxation in VASP, 2 runs (32 atoms): 93 to 110 s each on 32 vCPUs (AMD EPYC).", "LDA forces on displaced atoms in VASP, 7 runs (32 atoms): 77 to 480 s each on 32 vCPUs (AMD EPYC).", "LDA permittivity and Born charges by perturbation theory in VASP, 2 runs (32 atoms): 229 to 254 s each on 32 vCPUs (AMD EPYC).", "LDA relaxation under constant forces in VASP, 4 runs (32 atoms): 54 to 95 s each on 32 vCPUs (AMD EPYC, Intel Xeon).", "PBEsol relaxation in VASP, 3 runs (8 atoms): 245 to 1,305 s each on 16 vCPUs (AMD EPYC, Intel Xeon).", "r²SCAN+rVV10 relaxation in VASP, 3 runs (8 atoms): 906 to 1,260 s each on 16 vCPUs (AMD EPYC, Intel Xeon).", "LDA relaxation in VASP (8 atoms): 1,143 s on 16 vCPUs (Intel Xeon).", "r²SCAN+rVV10 levels on a fine mesh in VASP (32 atoms): 181 s on 32 vCPUs (AMD EPYC).", "PBEsol levels on a fine mesh in VASP, 3 runs (32 atoms): 64 to 128 s each on 32 vCPUs (AMD EPYC, Intel Xeon).", "LDA levels on a fine mesh in VASP (32 atoms): 94 s on 32 vCPUs (AMD EPYC).", "HSE06 single point in VASP, 2 runs (32 atoms): 487 to 606 s each on 32 vCPUs (AMD EPYC).", "dielectric-dependent hybrid single point in VASP (32 atoms): 454 s on 32 vCPUs (AMD EPYC)."]}